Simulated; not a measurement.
{"formula": "BeSiN2", "space_group": "Pna2_1", "property": "point defect", "of": {"defect": "N vacancy", "site": ["N", "4a", 0.0791, 0.6221, 0.374]}, "method": {"name": "r²SCAN supercell at one k-point, searched from several starting structures in PBEsol, corrected for its size, and set against HSE06's band edges", "program": "VASP 6.6.1, with our DFT code for the band edges and the permittivity, and pydefect 0.10.1 for the correction", "known_error": "Seven anion vacancies' levels were 0.6 eV from measured ones on average; formation energies were 0.5 eV off for Schottky and Frenkel pairs, nearly all in halides, and a like calculation of neutral oxygen vacancies was 0.8 eV off."}, "notes": ["The remaining notes are on the crystal's structure and ground state.", "The gap in r²SCAN is typically 20 to 30% too narrow, by our tests."], "caution": "Some of these results are doubtful; see the notes after them.", "structure": {"cell": {"a": 4.971, "b": 5.741, "c": 4.673}, "sites": [["Be", "4a", 0.083, 0.1253, 0], ["Si", "4a", 0.0851, 0.6251, -0.0003], ["N", "4a", 0.0847, 0.1281, 0.3795], ["N", "4a", 0.0791, 0.6221, 0.374]], "relaxed_in": "r²SCAN", "starting_structure": "a measured one from the Crystallography Open Database"}, "values": {"host_band_gap_eV": 6.5, "stable_charges": [3, 1, 0, -1, -2, -3], "transition_levels": [{"charges": "+3/+1", "above_valence_band_eV": 1.02, "below_conduction_band_eV": 5.48}, {"charges": "+1/0", "above_valence_band_eV": 4.57, "below_conduction_band_eV": 1.93}, {"charges": "0/-1", "above_valence_band_eV": 5.04, "below_conduction_band_eV": 1.46}, {"charges": "-1/-2", "above_valence_band_eV": 5.71, "below_conduction_band_eV": 0.79}, {"charges": "-2/-3", "above_valence_band_eV": 6.4, "below_conduction_band_eV": 0.1}], "formation_energy_with_fermi_level_at_valence_band_top_eV": {"+3": -2.93, "+2": -1.72, "+1": -0.9, "0": 3.67, "-1": 8.71, "-2": 14.42, "-3": 20.82}, "formation_energy_with_fermi_level_in_mid_gap_eV": 2.35, "growth_for_these_energies": {"favours_the_defect": "most", "chemical_potentials_from_elements_at_0_K_eV": {"N": -2.67}, "in_equilibrium_with": ["elemental Si", "solid Be₃N₂ from the Materials Project"]}, "opposite_growth": {"chemical_potentials_from_elements_at_0_K_eV": {"N": -1.03}, "in_equilibrium_with": ["N₂ gas at 1000 K and 1 bar"], "adds_to_formation_energy_eV": 1.64}, "unpaired_electrons": {"+3": 0, "+1": 0, "0": 1, "-1": 0, "-2": 1, "-3": 0}, "capture_of_a_carrier": {"charge_before": 0, "captures": "hole", "zero_phonon_line_eV": 4.57, "relaxation_energy_eV": 0.97, "mean_phonon_energy_meV": 85, "huang_rhys_factor": 11.5, "classical_barrier_to_nonradiative_capture_eV": 3.32, "emission_peak_if_radiative_eV": 3.59, "emission_width_at_300_K_eV": 0.7}}, "ground_state": {"method": "r²SCAN", "program": "our DFT code", "energy_above_hull_meV_per_atom": 0, "magnetic_order": "none"}, "notes_on_the_results": {"notes": ["Charges from +3 to −3 were calculated, in a supercell of 128 atoms whose images lie 11.0 Å apart. There, at one mean-value k-point, away from Γ, VASP relaxed 20 defect structures with PBEsol, and then, with r²SCAN, the best at each charge that the defect held. A relaxation stops, often at its first step in the second functional, once it is predicted to gain under 4 meV more in the first or 8 meV in the second, and that gain is counted. One that runs out of steps may have up to 50 meV left. The size correction (after Kumagai and Oba) uses a static permittivity of 8.0 to 9.1 by axis. Of two sites it is on the one that is lowest at a charge of +3, by 0.26 eV in PBEsol. Its other charges were started only there, and on another site its levels may differ.", "Aligned by the mean electrostatic potential, HSE06's valence-band top lies 0.68 eV below r²SCAN's, and its conduction-band bottom 0.02 eV above r²SCAN's, whose gap is 5.80 eV with the supercell's settings. Unless it is said below, a deep level stays put while those edges move, so its depth changes by that edge's shift.", "The level (+3/+1) takes more than one electron at once (negative U), and there the charge +2 lies 0.19 eV higher.", "At a charge of +3, its 2 nearest Si (at first 1.74 Å away) move by 0.4 to 0.8 Å outwards, and its 2 nearest Be (at first 1.77 Å away) move about 0.4 Å outwards. At a charge of +1, its 2 nearest Si (at first 1.74 Å away) move about 0.05 Å inwards, and its 2 nearest Be (at first 1.77 Å away) move about 0.3 Å outwards. At a charge of 0, with one unpaired electron and 35% of the atoms' spin on one Si, its 2 nearest Si (at first 1.74 Å away) move by up to 0.2 Å inwards, and its 2 nearest Be (at first 1.77 Å away) move about 0.15 Å outwards. At a charge of −1, its 2 nearest Si (at first 1.74 Å away) move by up to 0.4 Å inwards, and its 2 nearest Be (at first 1.77 Å away) move about 0.1 Å outwards. At a charge of −2, with one unpaired electron and 65% of the atoms' spin on two Be, one Si and one N, its 2 nearest Si (at first 1.74 Å away) move by up to 0.5 Å inwards, and its 2 nearest Be (at first 1.77 Å away) move about 0.05 Å outwards.", "At a charge of 0 the defect can capture a hole from the valence-band top, which frees 4.57 eV. The atoms then move, by 1.5 amu^½ Å in mass-weighted distance, and give 0.97 eV to phonons, so the emission peaks at 3.59 eV. Of that relaxation, 0.23 eV is the correction for the cell's size, mostly for the ions' polarisation beyond it. The motion and its forces are only those within the cell. By the forces that set off that motion, the phonons' mean energy is 85 meV, and so the Huang–Rhys factor is 11. That makes the band 0.68 eV wide at half its height in the cold, and 0.70 eV at 300 K. The two states' parabolas cross 3.3 eV up, which is the classical barrier to capture without light. Any error in HSE06's gap passes into these energies. Stiff modes rule the phonons' mean energy, so the Huang–Rhys factor is a lower bound. The hole is taken from its band's edge, though by this method it first traps itself in this crystal, by 0.15 eV, which would lower the zero-phonon line by as much. In our tests in GaN, this method's emission peaks were 0.15 to 0.9 eV too low.", "That near the conduction-band bottom, and at so high a charge, (−2/−3) may not lie in the gap at all, given the error of the correction for the cell's size.", "N₂ is taken as no richer than at 1000 K and 1 bar, and all else is at 0 K. With the Fermi level less than 0.98 eV above the valence-band top its energy is below zero, so it would form until it had pushed the Fermi level back.", "The size correction reaches 2.2 eV, so the energy at a charge of +3 and −3 is less sure. Its structure at a charge of −3 isn't described here, and may differ by bonds that are broken or made. HSE06 often makes so wide a gap too narrow, by a few tenths of an eV or, in the widest, by over 2 eV, so levels may lie further from one edge or both than is given, and one just inside the true gap may be missed. The edges' error also passes into the formation energies of charged states, and of those with a shallow or localised carrier."]}, "run_times": {"this_property": ["Our DFT code, r²SCAN single point (16 atoms, 72 k-points): 4 s on 4 vCPUs (AMD EPYC).", "Our DFT code, HSE06 single point with band energies (16 atoms, 54 k-points, bands at 3 k-points): 18 s on 16 vCPUs (AMD EPYC).", "Our DFT code, r²SCAN single point with band energies (16 atoms, 180 k-points, bands at 4 k-points): 16 s on 4 vCPUs (AMD EPYC).", "Our DFT code, r²SCAN DFPT Γ-point phonons, permittivity and Born charges with their ground state (16 atoms, 72 k-points, further k-points of its own for the field's response): 11 s on 16 vCPUs (AMD EPYC).", "pydefect, finite-size charge corrections, 25 runs: 2 to 3 s each on 4 vCPUs, summing to 55 s.", "Its runs, timed or not, include those on the perfect crystal, and any on an element, but not those behind its hull of competing phases."]}}